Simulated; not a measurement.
{"formula": "La2RhSe", "space_group": "Cmcm", "property": "optical response and colour of a metal", "method": {"name": "r²SCAN+rVV10", "program": "dft", "known_error": "In our tests on 21 metals, its reflectance near 633 nm missed the measured one by 4 percentage points in the median, but by 19 to 28 in copper, TiN and AuAl₂, and in an earlier test by 38 in VN."}, "notes": ["The spectrum is that of independent particles, without local fields or spin–orbit coupling. The free electrons' damping isn't calculated, but taken as 0.1 eV. The transitions between bands are smeared by 0.1 eV, and their lifetimes, which would smooth peaks and dips, are left out.", "A reflectance is a flat surface's at normal incidence, and the colour is that of its mirror reflection in daylight. They and ε are means over polarisations. The film is free-standing and has that mean ε, and the sunlight is AM1.5G. The sphere is far smaller than the wavelength, and a value for a range is a mean over photon energy.", "r²SCAN+rVV10 misplaces the f levels of La, so the transitions from or to them are unreliable.", "The lowest plasmon is taken as the first energy at which ε₁ rises through zero with an ε₂ under 2, or under 5 if that zero is sharp. The strongest peak of energy loss can lie far higher. Over 8 eV ε₁ often grazes zero, so the plasmon can be many eV wide, and another zero could have counted. Its energy hasn't been tested against measurement."], "structure": {"cell": {"a": 4.063, "b": 23.242, "c": 4.442}, "sites": [["La", "4c", 0, 0.0585, 0.25], ["La", "4c", 0, 0.3281, 0.25], ["Rh", "4c", 0, 0.4507, 0.25], ["Se", "4c", 0, 0.1919, 0.25]], "relaxed_in": "r²SCAN+rVV10", "starting_structure": "a calculated one from the Alexandria database"}, "values": {"unscreened_plasma_energy_of_free_electrons_eV": 3.4, "least_unscreened_plasma_energy_over_polarisations_eV": 1.27, "polarisation_of_plasmon_and_onset": "along a", "lowest_plasmon_eV": 11.15, "interband_onset_eV": null, "reflectance_percent": {"450 nm": 38, "550 nm": 42, "633 nm": 43, "650 nm": 42}, "permittivity_at_633_nm": {"ε1": 6.4, "ε2": 13}, "interband_ε2": {"0.5 eV": 23, "0.75 eV": 14, "1 eV": 15, "1.25 eV": 14, "1.5 eV": 11, "2 eV": 13, "3 eV": 11, "5 eV": 9.8}, "colour_CIELAB": {"L*": 71, "a*": 1, "b*": 4, "C*": 4}, "sunlight_absorbed_by_an_opaque_piece_percent": 54, "daylight_through_a_10_nm_film_percent": 35, "width_of_hyperbolic_range_eV": 0.0, "absorption_of_a_small_sphere_in_water_um2_per_um3": {"400 to 700 nm": 17, "700 to 1350 nm": 7.8}, "mean_interband_ε2_from_800_to_2500_nm": 15}, "ground_state": {"method": "r²SCAN+rVV10", "program": "dft", "energy_above_hull_meV_per_atom": 75, "magnetic_order": "none"}, "notes_on_the_results": {"notes": ["The free electrons' plasma energy is 3.40 eV (4.2 along a, 1.3 along b and 3.9 along c). The plasmon is given for light polarised along a, where the crystal conducts best. That polarisation's ε₁ first rises through zero at 1.44 eV, but with an ε₂ of 11 that is too damped to count as a plasmon. The lowest zero that is sharp, or has little loss, is the plasmon at 11.15 eV.", "Up to 8 eV, the mean ε₂ of the transitions between bands has local peaks of 13 at 2.1 eV and 11 at 4.3 eV. For light polarised along a, the ε₂ of the transitions between bands is already over 1 at 0.3 eV, the lowest energy that is looked at, so no onset is given. A clear window, in which it stays under 1 just above the plasmon, is looked for only where the plasmon lies under 5 eV.", "Between 0.5 and 5 eV, a small sphere of it in water absorbs with its most prominent peak at 3.68 eV, where its cross-section for each volume is 32 μm² per μm³ and ε is 2.4 + 6.4i for the polarisation that absorbs most. By 5 eV that cross-section has risen further, to 45. The sphere's plasmon needs ε₁ near −3.5 and a small ε₂.", "From 0.57 eV to 1.71 eV, ε₁ is negative for one polarisation and positive for another, and that is the widest of several such stretches. But to count as hyperbolic it has to be larger in size than ε₂ in both, and no such range is 0.05 eV wide. Within that stretch it comes nearest at 0.70 eV, where ε is −16 + 20i along a, 7.8 + 8.0i along b and −21 + 23i along c."]}, "run_times": {"this_property": ["r²SCAN+rVV10 single point with independent-particle optics (8 atoms, 384 k-points, 192-point k-mesh for the optics, 173 bands, k·p interpolation between the k-points): 1.7 min on 4 vCPUs (AMD EPYC)."]}}